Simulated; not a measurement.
{"formula": "TlBr", "space_group": "Pm-3m", "property": "an insulator's gap by self-consistent GW, with excitons in the screening", "method": {"name": "QSGW with the vertex, starting from the crystal as relaxed in r²SCAN+rVV10", "program": "VASP 6.6.1; our DFT code", "as_run": ["QSGW with the vertex, by VASP on top of our DFT code's G₀W₀, on the structure that r²SCAN+rVV10 relaxed in our DFT code, without spin–orbit coupling or phonons. Starting from HSE06, the levels and orbitals are iterated in both G and the screening, first plainly and then with the attraction between electrons and holes in the screening."], "by_quantity": ["band gap, least direct gap: QSGW with the vertex"], "in_general": "Quasiparticle self-consistent GW, with a vertex that adds the attraction between electrons and holes to its screening, and so removes most of plain QSGW's excess. A like method missed measured gaps by 0.3 eV on average over 101 crystals (Großmann and colleagues, 2025). Spin–orbit coupling and phonons, which both narrow gaps, are left out. Our DFT code calculates the first step and VASP the further cycles. Our own scripts extrapolate the first step in plane waves and k-points, add the cycles' change, corrected for their coarse mesh, and interpolate onto denser bands.", "caveats": ["The vertex's step is from 16 k-points, with 10 filled bands and 62 empty ones. The numerical error is about ±0.10 eV, its largest part from the vertex's bands and cycles."]}, "notes": ["QSGW with the vertex, by VASP on top of our DFT code's G₀W₀, on the structure that r²SCAN+rVV10 relaxed in our DFT code, without spin–orbit coupling or phonons. Starting from HSE06, the levels and orbitals are iterated in both G and the screening, first plainly and then with the attraction between electrons and holes in the screening.", "The attraction between electrons and holes makes the electrons screen more strongly, and that is what narrows the gap.", "Spin–orbit coupling on Tl can narrow the gap by tenths of an eV or more where its p or d states form a band edge, above all a degenerate one."], "structure": {"cell": {"a": 3.946}, "sites": [["Tl", "1a", 0, 0, 0], ["Br", "1b", 0.5, 0.5, 0.5]], "relaxed_in": "r²SCAN+rVV10", "starting_structure": "a measured one from the Crystallography Open Database"}, "values": {"band_gap_by_QSGW_with_the_vertex_in_eV": 3.52, "least_direct_gap_by_QSGW_with_the_vertex_in_eV": 3.52}, "notes_on_the_results": {"notes": ["Band gap by QSGW with the vertex: 3.52 eV, direct, at X.", "Between the two edge states HSE06 gives a gap of 2.46 eV, one step of GW from it gives 3.39, QSGW gives 3.81 and QSGW with the vertex gives 3.52."], "on_the_method": {"uncertainty_of_the_calculation": {"band gap": "0.1 eV"}}}, "run_times": {"this_calculation": ["Our DFT code, G₀W₀@HSE06 quasiparticle energies with their ground state, 3 runs (2 atoms, 150 bands, 100 eV screening cutoff): from 15 s (32 k-points) to 2.3 min (256 k-points) on 4 vCPUs (Intel Xeon), summing to 3.4 min.", "Our DFT code, G₀W₀@r²SCAN quasiparticle energies with their ground state, 3 runs (2 atoms, 2×2×2 k-mesh): from 3 s (150 bands, 100 eV screening cutoff) to 2.4 min (1,135 bands, 400 eV screening cutoff) on 4 vCPUs (Intel Xeon), summing to 2.9 min.", "Our DFT code, G₀W₀@r²SCAN quasiparticle energies with their ground state (2 atoms, 2×2×2 k-mesh, 2,070 bands, 600 eV screening cutoff): 5.3 min on 16 vCPUs (Intel Xeon).", "Our DFT code, r²SCAN+rVV10 single point with band energies (2 atoms, 128 k-points, bands at 17 k-points): 2 s on 4 vCPUs (Intel Xeon)."]}}